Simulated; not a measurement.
{"material": "A free film of tetragonal (P4₂/nmc) HfO2 with (001) faces, 6 layers of cations thick, at -1.5% biaxial strain, bare", "series": ["A free film of tetragonal (P4₂/nmc) HfO2 with (001) faces, 6 layers of cations thick, bare. What changes is the strain.", "A free film of HfO2 with faces that come from the fluorite cube's {100}, 6 layers of cations thick, at -1.5% biaxial strain, bare. What changes is the phase and its face.", "A free film of a compound in the phase tetragonal (P4₂/nmc) with (001) faces, 6 layers of cations thick, at -1.5% biaxial strain, bare. What changes is the compound."], "method": "Plane-wave PAW DFT in VASP 6.6.1, with static nuclei and a 600 eV cutoff, on a neutral periodic film of Hf12O24 with 14 Å of vacuum and a dipole correction. It was cut from the crystal's r²SCAN+rVV10 structure (indexed on a cell of 3.565, 3.565 and 5.157 Å at 90.0°, 90.0° and 90.0°), with a face of 4.966 × 4.966 Å at 90.0°. Energies are on a 2×2 k-mesh that is shifted off Γ. Levels are on a 2×2 one with Γ, which can miss a band's edge, and so are HSE06's energies, as differences from r²SCAN+rVV10's. One-shot HSE06 is HSE06's energy and levels on r²SCAN+rVV10's orbitals, without self-consistency. There is no vibrational energy, substrate or electrode. The learned potential PET-MAD, with an electrostatic term of ours, relaxed 148 arrangements of a face on 1 cut between the layers of cations, with the inside held, and then 18 whole films. It also relaxed 8 starts made from the forms that like films take at another thickness or strain, in a smaller cell or in a like compound. With steps from PET-MAD, r²SCAN+rVV10 relaxed 2 structures, and this is the lowest that keeps the phase. The others ended -0.31 eV from it. No larger cell was searched, and no other phase unless this film or a like one fell into it. Every atom was free, with no symmetry. The other functionals' values are single points on that structure and on its crystal's. By our own marks, a film keeps its phase if at most a twentieth of its middle layers' bonds break, as few are new, and as vectors they lie within 0.3 Å of the crystal's on average, and keep 40% of the differences between their lengths. A bond that moves by over 1.2 Å counts as broken.", "known_errors": ["r²SCAN+rVV10's bare surface energies, as means over Wulff shapes, against 17 measured on oxides, nearly all by calorimetry on powders: 28% off on average (our mark is 25%), and 7 are too large in size; the changes between them are 79% off (mark 50%), and 37 of 49 go the right way. This missed our marks. The measurements disagree too: monoclinic ZrO2 has 3.45 J/m² by its heat of solution (Radha et al., 2009), and 1.93 by that of adsorbing water (Drazin and Castro, 2015).", "r²SCAN+rVV10's shifts of the outer atoms, against 18 from diffraction on TiO2, Al2O3, MgO and ZnO: 64% off on average (our mark is 40%), and 12 are too large in size; 16 of 18 have the right sign. This missed our marks.", "The crystals' ionisation energies in HSE06, one-shot or self-consistent, against 9 from photoemission on oxides and GaN: 7% off on average (our mark is 10%), and 3 are too large in size; the changes between them are 71% off (mark 50%), and 24 of 27 go the right way. This missed our marks.", "A search with twice the effort, from another seed, found a lower form, by over 0.02 J/m², in 0 of 40 bare films that keep their phase. The largest gain was 0.00 J/m², or 0% of their mean surface energy.", "The records give the forms so found, but a film with no such start may have missed as much.", "In PBEsol, Quantum ESPRESSO's energies for each area differ from VASP's by 1.1% on average, in 82 of our bare films.", "On average over the 348 of our bare HfO2 films that had both, one-shot HSE06 differs from self-consistent HSE06 by 0.3% in the energy for each area, +0.05 eV (+0.6%) in the ionisation energy and +0.13 eV (+2.5%) in the gap.", "Another code, our DFT code, with its own PAW files, puts the polar, antipolar and tetragonal crystals' r²SCAN+rVV10 energies over the monoclinic's within 2.1 meV per cation of VASP's, and within 3.5%."], "doubts": ["Some of these results are doubtful; see the notes after them."], "thickness_at_the_crystal's_density_nm": 1.56, "r²SCAN+rVV10_phase": "Of the 48 bonds that its middle has as cut, it has broken 0, and it has made 0 new. As vectors they lie 0.04 Å from the crystal's, and have 118% of the differences between their lengths. The coordination there is 6.3. So it keeps its phase. It is only metastable, as another film that was found lies 0.31 eV a cell (26 meV per cation) lower in r²SCAN+rVV10, at the same lattice. Of the 48 bonds that that one's middle has as cut, it has broken 6, and it has made 0 new. As vectors they lie 0.79 Å from the crystal's, and have -159% of the differences between their lengths. The coordination there is 6.4. So it has left its phase, as it was cut. Of the compound's crystals that we calculated, each turned and strained to fit, the nearest to its middle is monoclinic (P2₁/c), with the atoms a root-mean-square 0.24 Å off, and the next is non-polar orthorhombic (Pbcn), at 0.31 Å. That is no close fit.", "energies": {"about": "The film's energy over that of its crystal under the same strain, for the area of its two faces, so it's their mean.", "surface_energy_J_per_m2": {"r²SCAN+rVV10": 1.744, "r²SCAN": 1.446, "PBEsol": 1.408, "LDA": 1.734, "one-shot HSE06": 1.299, "HSE06": 1.295, "spread_as_percent_of_the_main_value": 26}, "the_compound's_usual_phase": "monoclinic (P2₁/c)", "the_film's_energy_over_that_phase's_crystal_meV_per_cation": {"r²SCAN+rVV10": 605.5, "r²SCAN": 556.6, "PBEsol": 525.2, "LDA": 560.7, "one-shot HSE06": 519.4, "HSE06": 517.1}, "its_own_crystal's_part_of_that_meV_per_cation": {"r²SCAN+rVV10": 158.0, "r²SCAN": 185.5, "PBEsol": 163.8, "LDA": 115.8, "one-shot HSE06": 186.1, "HSE06": 184.8}}, "r²SCAN+rVV10_stress": {"about": "The film's stress beyond its crystal's, as the mean of its two faces. It's positive where a face would shrink, and x is along the cell's first axis.", "surface_stress_N_per_m": {"xx": 3.26, "yy": 3.26, "xy": -6.29}, "the_crystal's_own_GPa": {"xx": -10.03, "yy": -10.03, "xy": 0.04}}, "levels_eV": {"the_top's_vacuum_over_the_bottom's": {"r²SCAN+rVV10": 0.0, "r²SCAN": 0.0, "PBEsol": 0.0, "LDA": 0.0, "HSE06": 0.0}, "about_the_edges": "Against the vacuum beside each face. The film's own edges are its last filled and first empty levels, wherever in the film they lie. The crystal's edges are those of the bulk, placed by the mean potential at the middle layers' cations, so they leave out surface states and confinement.", "the_film's_own_edges": {"r²SCAN+rVV10": {"top": {"ionisation_energy": 7.88, "electron_affinity": 3.54}, "bottom": {"ionisation_energy": 7.88, "electron_affinity": 3.54}, "gap": 4.35}, "one-shot HSE06": {"top": {"ionisation_energy": 8.67, "electron_affinity": 3.05}, "bottom": {"ionisation_energy": 8.67, "electron_affinity": 3.05}, "gap": 5.62}, "HSE06": {"top": {"ionisation_energy": 8.63, "electron_affinity": 3.12}, "bottom": {"ionisation_energy": 8.63, "electron_affinity": 3.12}, "gap": 5.5}}, "the_crystal's_edges": {"r²SCAN+rVV10": {"top": {"ionisation_energy": 8.3, "electron_affinity": 3.16}, "bottom": {"ionisation_energy": 8.3, "electron_affinity": 3.16}, "gap": 5.14}, "one-shot HSE06": {"top": {"ionisation_energy": 9.02, "electron_affinity": 2.7}, "bottom": {"ionisation_energy": 9.02, "electron_affinity": 2.7}, "gap": 6.32}, "HSE06": {"top": {"ionisation_energy": 9.05, "electron_affinity": 2.82}, "bottom": {"ionisation_energy": 9.05, "electron_affinity": 2.82}, "gap": 6.23}}}, "r²SCAN+rVV10_structure": {"about": "Coordinations are Hoppe's effective ones, with their weighted bond lengths. An anion's charge is Bader's, with its hydrogens'. A face's anions are those down to 1.2 Å under its outer layer of cations.", "space_group_within_0.05_A": "Pmmn", "its_cut_leaves_two_like_faces": true, "the_crystal": {"coordination": 6.8, "bond_A": 2.128, "bader_charge_e": 2.66, "anions": ["8 O on 4 cations at 2.19 Å, -1.33 e"]}, "layers_of_cations_from_the_top": {"coordination": [4.7, 5.9, 6.3, 6.3, 5.9, 4.7], "bond_A": [2.031, 2.092, 2.111, 2.111, 2.092, 2.031], "bader_charge_e": [2.58, 2.65, 2.65, 2.65, 2.65, 2.58]}, "spacings_between_them_A": [2.647, 2.622, 2.615, 2.622, 2.647], "their_changes_from_the_crystal's_percent": [1.9, 1.0, 0.7, 1.0, 1.9], "each_face's_anions_and_any_foreign_ones_inside": {"top": ["2 O on 2 cations at 2.00 Å, -1.26 e", "2 O on 4 cations at 2.22 Å, -1.32 e"], "bottom": ["2 O on 2 cations at 2.00 Å, -1.26 e", "2 O on 4 cations at 2.22 Å, -1.32 e"]}, "cell_A": [[4.966, 0.0, 0.0], [0.0, 4.966, 0.0], [0.0, 0.0, 29.1]], "fractional_positions": {"O": "0.2418 0.7468 0.7591; 0.7420 0.2466 0.7591; 0.2418 0.2475 0.6930; 0.7413 0.7468 0.6930; 0.2412 0.7477 0.6691; 0.7422 0.2465 0.6691; 0.2437 0.2462 0.6002; 0.7436 0.7460 0.6002; 0.2439 0.7461 0.5800; 0.7439 0.2460 0.5800; 0.2444 0.2460 0.5096; 0.7444 0.7460 0.5096; 0.2446 0.7460 0.4904; 0.7445 0.2460 0.4904; 0.2454 0.2462 0.4199; 0.7454 0.7463 0.4199; 0.2455 0.7461 0.3998; 0.7455 0.2461 0.3998; 0.7463 0.7447 0.3309; 0.2462 0.2447 0.3309; 0.2463 0.7446 0.3070; 0.7463 0.2446 0.3070; 0.7460 0.7449 0.2409; 0.2460 0.2449 0.2409", "Hf": "0.4920 0.4967 0.7261; 0.9920 0.9967 0.7259; 0.9932 0.4955 0.6350; 0.4932 0.9955 0.6350; 0.4941 0.4963 0.5449; 0.9941 0.9963 0.5449; 0.4948 0.9956 0.4551; 0.9948 0.4956 0.4551; 0.9950 0.9958 0.3650; 0.4950 0.4958 0.3650; 0.9960 0.4949 0.2740; 0.4960 0.9949 0.2740"}}, "notes_on_the_results": {"doubts": ["Any faces with which it leaves its phase are passed over, so its faces needn't be those that it has at other thicknesses.", "No barrier towards the lower film was calculated, so this one may only rest on a shoulder on the way there."]}, "run_times": ["a crystal's r²SCAN+rVV10 relaxation in VASP, with steps from PET-MAD, 7 runs (12 atoms): 255 to 519 s each on 8 vCPUs (AMD EPYC).", "a search of the faces with the learned potential PET-MAD, 2 runs (36 atoms): 93 to 317 s each on 16 vCPUs (AMD EPYC, Intel Xeon).", "a film's r²SCAN+rVV10 relaxation in VASP, with steps from PET-MAD, 2 runs (36 atoms): 448 to 559 s each on 16 vCPUs (AMD EPYC).", "relaxations with the learned potential PET-MAD, 2 runs (36 atoms): 43 to 69 s each on 8 vCPUs (AMD EPYC, Intel Xeon).", "a film's single points in VASP, in r²SCAN+rVV10, r²SCAN, PBEsol and the LDA, with Bader's charges by critic2 (36 atoms): 645 s on 16 vCPUs (AMD EPYC).", "a film's one-shot HSE06 single point in VASP, after one in r²SCAN+rVV10 (36 atoms): 282 s on 16 vCPUs (AMD EPYC).", "a film's HSE06 single point in VASP, after one in r²SCAN+rVV10 (36 atoms): 1,940 s on 32 vCPUs (AMD EPYC).", "a crystal's single points in VASP, in r²SCAN+rVV10, r²SCAN, PBEsol and the LDA, with Bader's charges by critic2, 3 runs (12 atoms): 147 to 288 s each on 8 vCPUs (AMD EPYC).", "a crystal's one-shot HSE06 single point in VASP, after one in r²SCAN+rVV10, 4 runs (12 atoms): 88 to 173 s each on 8 vCPUs (AMD EPYC).", "a crystal's HSE06 single point in VASP, after one in r²SCAN+rVV10, 2 runs (12 atoms): 555 to 855 s each on 16 vCPUs (AMD EPYC).", "a crystal's HSE06 single point in VASP, after one in r²SCAN+rVV10, 2 runs (12 atoms): 583 to 947 s each on 32 vCPUs (AMD EPYC).", "a crystal's r²SCAN+rVV10 relaxation in VASP, with steps from PET-MAD, 3 runs (12 to 24 atoms): 415 to 482 s each on 16 vCPUs (AMD EPYC).", "a crystal's single points in VASP, in r²SCAN+rVV10, r²SCAN, PBEsol and the LDA, with Bader's charges by critic2 (12 atoms): 176 s on 16 vCPUs (AMD EPYC)."]}